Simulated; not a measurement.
{"formula": "BaAg2Sn2", "space_group": "I4/mmm", "property": "dilute substitutional solute", "of": {"solute": "Cu"}, "method": {"name": "r²SCAN supercell, relaxed in a fixed cell and corrected for its strain", "program": "dft", "known_error": "In pure non-magnetic metals, plain r²SCAN missed 22 measured heats of solution by 0.13 eV on average and up to 0.5, 32 changes of volume by 0.6 Å³ and up to 3.8, with transition metals' the worst, and 18 bindings with a vacancy by 0.07 eV and up to 0.2, and all three heats at saturation were 0.3 to 0.7 eV too high; no compound was checked."}, "notes": ["One atom of Cu took the place of one of Ag or Sn or Ba in a supercell of 50 atoms that repeats every 10.8 Å, and the atoms were relaxed in the fixed cell. Each of three unlike sites was calculated.", "The values leave out spin–orbit coupling."], "caution": "Some of these results are doubtful; see the notes after them.", "structure": {"cell": {"a": 4.85, "c": 11.504}, "sites": [["Ba", "2a", 0, 0, 0], ["Ag", "4d", 0, 0.5, 0.25], ["Sn", "4e", 0, 0, 0.3746]], "relaxed_in": "r²SCAN", "starting_structure": "a measured one from the Crystallography Open Database"}, "values": {"replaces": "Ag", "heat_of_solution_from_its_element_eV": 0.21, "chemical_potential_of_the_replaced_atom_for_that_heat_from_its_element_eV": -0.04, "heat_of_solution_at_saturation_eV": 0.21, "change_of_volume_Å3_per_solute_atom": -8.0}, "ground_state": {"method": "r²SCAN", "program": "dft", "energy_above_hull_meV_per_atom": 0, "magnetic_order": "none"}, "notes_on_the_results": {"notes": ["Its heat of solution on Ag is 0.21 eV, counted from fcc Cu (space group Fm-3m). That is for the growth of the host that favours the solute most, with a chemical potential, counted from the element at 0 K, of −0.04 eV for Ag, in equilibrium with solid BaSn₂ from the Materials Project. The heat would be 0.84 eV on Sn and 2.15 eV on Ba, in the growth that favours each. So those differences needn't be site preferences. The Cu prefers the site of Ag to that of Sn by 0.88 eV where the host is grown poorest in Ag or Ba, and the site of Ag to that of Sn by 0.59 eV where it is poorest in Sn. None of the compounds of Cu that were calculated would form first in that growth, so the heat at saturation is the same. The higher the heat at saturation, the less dissolves.", "With the Cu on Ag, relaxing moves the nearest atoms: 4 Sn by 0.15 Å inwards. The Cu stays on the site, and as nearest neighbours has 4 Sn at 2.67 Å. By the cell's stress and the host's bulk modulus, each atom of Cu would shrink the crystal by 8.0 Å³, or 30% of a mean atom's volume. The Cu has next to no moment.", "On Sn the Cu would change the volume by −12.9 Å³, and has 1 Sn at 2.56 Å and 4 Ag at 2.66 Å. On Ba it would change the volume by −7.3 Å³, ends 1.93 Å off the site, and has 4 Sn at 2.76 to 2.86 Å, 2 Ag at 2.85 to 2.90 Å and 1 Ba at 3.05 Å.", "No site between the atoms was calculated. Each cell was relaxed again after the Cu had been pushed 0.3 Å off its place, so that no symmetry could hold it. That lowered the cell's energy by 1.25 eV for the lone Cu on Ba, and the results above are for that form. A lower form may still have been missed. Zero-point motion and the entropy of vibrations are left out.", "The remaining notes are on the crystal's structure and ground state.", "Learned potentials relaxed some other structures of this formula and put them higher, and DFT didn't calculate them, so one may still be lower."]}, "run_times": {"this_property": ["Choice of a supercell: 2 s on 16 vCPUs (AMD EPYC).", "r²SCAN single point, 14 runs: from 26 s (5 atoms, 1,200 k-points) to 5.5 min (50 atoms, 120 k-points) on 16 vCPUs (AMD EPYC), summing to 37 min.", "r²SCAN relaxation in a fixed cell, 10 runs (50 atoms, 12 k-points): from 49 s (4 steps) to 2.1 min (12 steps) on 16 vCPUs (AMD EPYC), summing to 11 min.", "Together these used 13 vCPU-hours.", "Its runs, timed or not, include those on the perfect crystal, but not any shared ones behind its elements' energies and its competing phases."]}}